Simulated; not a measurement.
{"formula": "TaCoSn", "space_group": "F-43m", "property": "electronic permittivity and Born charges", "method": {"name": "HSE06 perturbation theory, with the ions held, on the structure from r²SCAN", "program": "dft", "known_error": "In our tests of HSE06 on 19 crystals without moments, the electronic permittivity was typically 2% from the measured one, and at worst 35% too low."}, "notes": ["The indices and the reflectance, at normal incidence, hold well below the gap and above the vibrations, and the polarisability is by Clausius and Mossotti's relation.", "The structure's stability wasn't tested in HSE06.", "The values leave out spin–orbit coupling.", "The remaining notes are on the crystal's structure and ground state.", "In an intermetallic compound, boride, carbide or silicide of a transition metal, the gap in r²SCAN can be too wide as well as too narrow."], "caution": "Some of these results are doubtful; see the notes after them.", "structure": {"cell": {"a": 5.919}, "sites": [["Ta", "4a", 0, 0, 0], ["Co", "4c", 0.25, 0.25, 0.25], ["Sn", "4b", 0.5, 0.5, 0.5]], "relaxed_in": "r²SCAN", "starting_structure": "a calculated one from the Materials Cloud three-dimensional crystals database, as copied in the data set Massive Atomic Diversity"}, "values": {"electronic_permittivity": 18.1, "refractive_index": 4.26, "principal_refractive_indices": [4.257, 4.257, 4.257], "birefringence": 0.0, "reflectance_below_the_gap": 0.384, "electronic_polarisability_Å3_per_formula_unit": 10.5, "electronic_permittivity_tensor": [[18.1, 0, 0], [0, 18.1, 0], [0, 0, 18.1]], "born_charges_e": [{"site": "Ta", "mean": 4.07}, {"site": "Co", "mean": -5.62}, {"site": "Sn", "mean": 1.55}]}, "ground_state": {"method": "r²SCAN", "program": "dft", "energy_above_hull_meV_per_atom": 0, "magnetic_order": "none"}, "notes_on_the_results": {"notes": ["Where the gap without exact exchange is narrow or closed, as it is here, HSE06's electronic permittivity can be far off."]}, "run_times": {"this_property": ["HSE06 single point (3 atoms, 5×5×5 k-mesh): 7 s on 16 vCPUs (Intel Xeon).", "HSE06 DFPT permittivity and Born charges with their ground state (3 atoms, 5×5×5 k-mesh, 6×6×6 k-mesh for the field's response in a reduced basis, 3×3×3 k-mesh for the exact exchange in that response): 64 s on 16 vCPUs (Intel Xeon).", "Together these used 19 vCPU-minutes."]}}